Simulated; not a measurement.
{"formula": "Cs3In2I7", "space_group": "I4/mmm", "property": "relaxed structure and formation energy", "method": {"name": "r²SCAN+rVV10", "program": "our DFT code"}, "notes": ["The values with spin–orbit coupling rest on a further run, with no atom moved. All the others leave it out. In our tests on six compounds, our DFT code and VASP differed by 0.01 eV per atom on average in the coupling's effect on the formation energy.", "The hull is built from a list of measured and predicted phases of these elements, in the same method. Most of those were relaxed by a learned potential and then loosely by DFT, which in a few left the potential's cell as it was.", "The states at the Fermi level are averaged over about 0.1 eV.", "A label such as Cs1 counts that element's sites, in the structure's order.", "The formation energy is relative to bcc Cs, fcc In and solid I₂.", "Our list of phases has no other structure of this formula, so none was compared."], "caution": "Some of these results are doubtful; see the notes after them.", "values": {"formation_energy_eV_per_atom": -1.195, "energy_above_hull_meV_per_atom": 25, "cohesive_energy_eV_per_atom": 2.68, "band_gap_eV": 0.0, "states_at_fermi_level_per_eV_per_atom": 0.15, "unenhanced_sommerfeld_coefficient_mJ_per_K2_per_mol_of_atoms": 0.37, "density_g_per_cm3": 4.51, "volume_Å3_per_atom": 46.53, "magnetic_order": "none", "formation_energy_with_spin_orbit_eV_per_atom": -1.183, "band_gap_with_spin_orbit_eV": 0.0, "states_at_fermi_level_with_spin_orbit_per_eV_per_atom": 0.16, "dimensions_of_bonding": 3, "is_polar": false, "nearest_neighbours_Å": {"In–I": 2.99, "Cs–I": 3.79}, "neighbours": {"Cs1": "12 I (4 at 4.22 and 8 at 4.24 Å) [CsI₁₂ cuboctahedron]", "Cs2": "9 I (1 at 3.79, 4 at 3.99 and 4 at 4.26 Å)", "In": "6 I (4 at 2.99, 1 at 3.06 and 1 at 3.16 Å) [InI₆ octahedron]", "I1": "2 In at 3.16 Å (180° apart) and 4 Cs at 4.22 Å", "I2": "1 In at 3.06 Å and 5 Cs (1 at 3.79 and 4 at 4.26 Å)", "I3": "2 In at 2.99 Å (174° apart) and 4 Cs (2 at 3.99 and 2 at 4.24 Å)"}, "lowest_mixture_of_other_formulas": [{"formula": "CsInI3", "space_group": "P2_1/c", "share_of_atoms": 0.833, "formation_energy_eV_per_atom": -1.103, "structure_is_by_analogy": true}, {"formula": "CsI", "space_group": "Pm-3m", "share_of_atoms": 0.167, "formation_energy_eV_per_atom": -1.802, "structure_is_from": "the Materials Project"}], "energy_above_that_mixture_meV_per_atom": 25}, "structure": {"cell": {"a": 5.971, "c": 31.324}, "sites": [["Cs", "2a", 0, 0, 0], ["Cs", "4e", 0, 0, 0.1804], ["In", "4e", 0, 0, 0.3991], ["I", "2b", 0, 0, 0.5], ["I", "4e", 0, 0, 0.3014], ["I", "8g", 0, 0.5, 0.0961]], "relaxed_in": "r²SCAN+rVV10", "before_relaxation": {"source": "a calculated one from the Alexandria database", "space_group": "I4/mmm", "cell": {"a": 6.132, "c": 31.837}, "sites": [["Cs", "2a", 0, 0, 0], ["Cs", "4e", 0, 0, 0.1807], ["In", "4e", 0, 0, 0.3997], ["I", "2b", 0, 0, 0.5], ["I", "4e", 0, 0, 0.3026], ["I", "8g", 0, 0.5, 0.0967]]}}, "notes_on_the_results": {"notes": ["A learned potential took the relaxation's first steps, and DFT finished it. Its relaxation looked for no distortion of lower symmetry, except any that an order of spins or orbitals brings. A separate calculation of its harmonic phonons, in the same method, gave an imaginary mode. That may mean that the crystal would distort at 0 K, but in a metal or a magnet it can also be only an error of that calculation. These values are for the structure as given.", "Through its 6 I, In shares corners with 5 In (In–I–In 174 to 180°). That count leaves out Cs.", "The relaxed crystal is itself among the listed phases, one from Alexandria.", "No moments survive from a start with parallel spins.", "In our runs, under 1% of the halogen-rich crystals that began from a measured structure were metals without moments. So the real crystal may distort, split its valences or take moments, and have a gap, though HSE06 seldom opened one in such a metal's own structure."], "on_the_method": {"known_error": "On compounds with a large volume per atom in our tests, it missed measured formation enthalpies by 0.06 eV per atom and volumes by 1.7% on average. Its competing phases and elements may have used any of our builds. Put on one zero, their energies agreed within 0.13 meV per atom in nine of ten, but about one magnetic run in fifty ended in another state."}}, "run_times": {"relaxation_and_ground_state": ["The learned potential PET-MAD, first guess at the structure, which DFT may not use (12 atoms): 13 s on 4 vCPUs (AMD EPYC).", "Our DFT code, r²SCAN+rVV10 single point, 3 runs (12 atoms): from 20 s (49 k-points, light settings) to 75 s (25 k-points, spin-polarised) on 4 vCPUs (Intel Xeon), summing to 2.0 min.", "Our DFT code, r²SCAN+rVV10 relaxation, 2 runs (12 atoms): 10 s (72 k-points, 5 steps) and 20 s (243 k-points, 4 steps) on 16 vCPUs.", "Our DFT code, r²SCAN+rVV10 single point with band energies (12 atoms, 100 k-points, bands at 60 k-points): 17 s on 16 vCPUs (Intel Xeon).", "Our DFT code, r²SCAN+rVV10 single point with density of states (12 atoms, 49 k-points, 392-point k-mesh for the density of states): 9 s on 16 vCPUs (AMD EPYC).", "Our DFT code, r²SCAN+rVV10+SOC single point with density of states (12 atoms, 49 k-points, 392-point k-mesh for the density of states): 29 s on 16 vCPUs (AMD EPYC).", "Together these used 32 vCPU-minutes."]}}